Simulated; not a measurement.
{"formula": "CaBr2", "space_group": "P4_2/mnm", "property": "effective masses", "method": {"name": "r²SCAN+rVV10 without spin–orbit coupling or phonons, as the bare bands' conductivity masses, averaged over each edge's carriers at 300 K", "program": "The DFT code and BoltzTraP2 26.3.1", "known_error": "In our tests against HSE06 with spin–orbit coupling, r²SCAN's mean masses were 8% off for the electrons of 12 semiconductors and 13% off for the holes of nine, which were mostly too light."}, "notes": ["A carrier's mass is the harmonic mean over directions.", "The distance to the next band is the least at one k-point, among the states within 0.1 eV of the edge.", "The remaining notes are on the crystal's structure and ground state.", "A measured crystal that otherwise matches it is reported with a distortion to a lower symmetry, which the calculated one lacks.", "A real form can lie above another if it is made at high pressure or temperature. DFT can also misrank two forms, as r²SCAN puts rutile above anatase, and hcp Co above bcc.", "The gap of a halide in r²SCAN+rVV10 is typically 25 to 35% too narrow, by our tests."], "caution": "The crystal's structure or ground state is in some doubt; see the notes after the results.", "structure": {"cell": {"a": 6.761, "c": 4.334}, "sites": [["Ca", "2a", 0, 0, 0], ["Br", "4f", 0.3013, 0.3013, 0]], "relaxed_in": "r²SCAN+rVV10", "starting_structure": "a calculated one from the Materials Project"}, "values": {"electron_mass_mₑ": 0.84, "electron_masses_by_direction_mₑ": {"in the ab plane": 1.2, "along c": 0.53}, "electron_density_of_states_mass_mₑ": 0.86, "effective_density_of_conduction_states_at_300_K_per_cm3": 2e+19, "conduction_bottom_at": "Γ", "distance_to_the_next_conduction_band_eV": 0.26, "hole_mass_mₑ": 1.7, "hole_masses_by_direction_mₑ": {"in the ab plane": 1.6, "along c": 2.1}, "hole_density_of_states_mass_mₑ": 1.7, "effective_density_of_valence_states_at_300_K_per_cm3": 5.5e+19, "valence_top_at": "Γ", "distance_to_the_next_valence_band_eV": 0.25}, "ground_state": {"method": "r²SCAN+rVV10", "program": "dft", "energy_above_hull_meV_per_atom": 12, "magnetic_order": "none"}, "notes_on_the_results": {"notes": ["The remaining notes are on the crystal's structure and ground state.", "The crystal lies 12 meV per atom above another structure of this formula, one from Alexandria in space group R-3m.", "Another structure of this formula, a measured one (COD 4031227) in space group Pnnm, lies 6 meV per atom below the crystal."]}, "run_times": {"this_property": ["r²SCAN+rVV10 single point with band energies, 2 runs (6 atoms, 48 k-points): 7 s (bands at 66 k-points) and 8 s (bands at 36 k-points) on 4 vCPUs (AMD EPYC).", "r²SCAN+rVV10 single point with band energies, 3 runs (6 atoms, 48 k-points): from 5 s (bands at 142 k-points) to 8 s (bands at 320 k-points) on 16 vCPUs (AMD EPYC), summing to 20 s.", "BoltzTraP2, band interpolation and Boltzmann transport (6 atoms, 5 bands, 220 irreducible k-points): 3 s on 4 vCPUs (AMD EPYC).", "Together these used 6.5 vCPU-minutes."]}}